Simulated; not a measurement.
{"material": "amorphous In₆₆Sn₃₄ oxide", "family": "amorphous oxide semiconductors", "design": {"base": "In", "second": "Sn", "second_percent": 34, "third": null, "third_percent": 0, "fourth": null, "fourth_percent": 0}, "nominal_atomic_percent": {"In": 24.72, "O": 62.55, "Sn": 12.73}, "method": "One cell of this glass, which learned potentials quenched from the melt and DFT then relaxed. One cell's values scatter about the glass's. Springs kept the hot anions from pairing. So fast a quench leaves more disorder than a real glass has, and the composition may really crystallise or unmix. VASP then calculated the cells in r²SCAN+rVV10 at one k-point, without spin. A cell counts as relaxed if no force is over 0.15 eV/Å. A learned potential proposes how the ions follow a strain or a field, and directions in which it slides are pinned. That can leave one cell's modulus a fifth too high. The moduli are Voigt's averages, an upper bound. Neighbours are counted within 1.32 times the cation's usual distance to its three nearest anions, and their means are over the cations. The mean bond length averages each kind of bond's median. The formation energy is from the elements' crystals and molecules, whose runs had their own cutoff and k-meshes, with no correction. The electrons' responses are plain r²SCAN's. ε∞ is from our DFT code, by perturbation theory on a 3×3×3 mesh, with the cells as VASP had relaxed them. The ions' part of κ is VASP's, with Born charges from a finite field at one k-point. The spectrum is VASP's, of independent electrons on a 3×3×3 mesh, with the empty bands raised by HSE06's shift. Tauc's line is fitted where α is 30,000 to 200,000 per cm, and no gap is given where it ends well below the cells' lowest transitions. The index is at 633 nm, from our DFT code's ε∞, with that spectrum's dispersion.", "check_against_measurements": {"summary": "Against measurements on dense films and bulk glasses of oxides and oxynitrides, this method's mean error, and its root-mean-square error in a change, were: density 1% low and 5% (45 cases); Young's modulus 18% low and 21% (29 cases); index 1% high and 3% (34 cases); dielectric constant κ 3% low and 37% (76 cases); Tauc gap 13% low and 23% (31 cases, and 1 with no value). Over amorphous materials of all sorts, they were 1% high and 2% for 50 bond lengths, and 1% high and 13% for 53 coordination numbers. No formation energy or thermal conductivity was compared. Those cases had ε∞ from VASP's finite field at one k-point, so the index and κ with our DFT code's ε∞ haven't been compared with measurements.", "properties": {"density": {"bar": "met", "least_change_taken_as_resolved": "12%"}, "Young's modulus": {"bar": "missed, with an error in a change of 21% (23% among films), against a bar of 11% and 64% for predicting no change", "least_change_taken_as_resolved": "26%"}, "refractive index": {"bar": "missed, with an error in a change of 4.1% among films, against a bar of 3.5% and 19% for predicting no change", "least_change_taken_as_resolved": "7%"}, "dielectric constant κ": {"bar": "missed, with an error in a change of 37% (45% among films), against a bar of 15% and 90% for predicting no change", "least_change_taken_as_resolved": "57%"}, "mean bond length": {"bar": "missed, with an error in a change of 2.7% among films, against a bar of 2% and 22% for predicting no change", "least_change_taken_as_resolved": "4%"}, "mean coordination number": {"bar": "missed, with an error in a change of 13% (15% among films), against a bar of 10% and 69% for predicting no change", "least_change_taken_as_resolved": "17%"}}}, "atoms_in_the_cell": {"In": 24, "O": 62, "Sn": 13}, "density_g_per_cm3": 6.718, "youngs_modulus_gpa": 100.727, "mean_coordination": 5.649, "mean_bond_length_angstrom": 2.119, "formation_energy_ev_per_atom": -1.768, "static_dielectric_constant": 16.957, "refractive_index": 2.167, "bulk_modulus_gpa": 105.381, "shear_modulus_gpa": 37.565, "electronic_dielectric_constant": 4.403, "hse06_gap_between_levels_at_gamma_ev": 2.167, "failures": [], "structure_from_the_learned_potential": {"cubic_cell_side_angstrom": 10.958, "positions_angstrom": {"In": [[4.309, 7.869, 8.42], [1.287, 2.002, 9.907], [1.912, 2.321, 6.702], [9.565, 8.775, 5.421], [8.593, 6.219, 2.784], [0.292, 4.666, 0.491], [7.326, 0.593, 10.34], [4.268, 0.022, 7.408], [4.209, 10.665, 0.025], [1.446, 10.218, 8.218], [7.358, 3.19, 5.227], [5.765, 7.973, 5.426], [10.249, 4.444, 5.409], [4.658, 4.878, 6.183], [9.49, 3.625, 8.595], [9.738, 9.759, 2.544], [8.424, 3.268, 0.75], [5.303, 5.437, 2.824], [8.467, 8.607, 10.262], [4.293, 2.995, 0.54], [7.375, 10.143, 7.434], [1.661, 10.267, 5.161], [3.12, 6.703, 0.693], [5.981, 2.784, 8.719]], "O": [[7.608, 9.868, 2.709], [5.214, 6.998, 0.535], [7.812, 8.165, 6.362], [2.753, 9.593, 6.766], [8.499, 4.774, 4.352], [6.381, 6.082, 6.073], [10.641, 10.513, 4.309], [10.008, 8.798, 0.707], [9.069, 2.774, 6.594], [8.664, 1.829, 3.955], [4.828, 9.747, 1.757], [3.845, 7.075, 2.693], [6.198, 3.607, 6.901], [6.108, 0.781, 8.055], [6.681, 4.541, 1.276], [0.421, 2.659, 5.128], [8.725, 10.652, 6.009], [0.503, 0.106, 9.873], [6.239, 7.029, 8.903], [3.73, 4.535, 1.799], [9.074, 7.59, 8.617], [2.314, 3.751, 10.461], [7.857, 2.534, 9.695], [4.803, 9.37, 4.382], [7.933, 5.084, 9.18], [5.514, 9.218, 7.206], [9.437, 4.911, 1.449], [2.761, 1.277, 0.639], [5.159, 4.246, 9.953], [5.304, 1.437, 10.492], [0.322, 0.012, 1.651], [0.695, 3.274, 8.174], [9.586, 5.518, 7.132], [6.273, 1.218, 4.831], [3.866, 6.982, 6.486], [2.635, 1.147, 8.405], [7.775, 7.166, 0.716], [8.045, 1.3, 1.27], [0.801, 3.203, 2.096], [0.828, 8.497, 9.3], [0.37, 5.624, 9.566], [3.155, 6.462, 9.537], [0.692, 5.578, 4.381], [2.415, 8.842, 1.02], [0.282, 8.114, 6.444], [1.4, 5.921, 7.181], [0.576, 0.472, 6.628], [1.436, 5.919, 1.646], [2.756, 2.641, 3.531], [10.322, 3.013, 10.512], [3.64, 9.683, 9.298], [6.666, 9.601, 10.911], [3.207, 5.307, 4.617], [1.886, 8.372, 4.22], [8.539, 10.372, 9.13], [3.31, 3.864, 7.423], [5.444, 3.85, 4.3], [6.607, 7.081, 3.213], [2.629, 10.915, 3.393], [3.543, 1.294, 5.798], [9.552, 7.911, 3.545], [5.322, 1.653, 2.354]], "Sn": [[0.776, 9.54, 0.147], [3.42, 8.99, 3.004], [7.713, 6.416, 7.57], [7.115, 0.836, 3.006], [10.914, 7.009, 8.157], [2.034, 4.581, 3.102], [9.932, 1.201, 5.482], [1.636, 1.382, 2.328], [2.027, 6.812, 5.476], [2.165, 4.848, 8.757], [6.351, 8.425, 1.614], [4.509, 1.956, 4.18], [6.478, 5.732, 10.53]]}}, "structure_relaxed_by_dft": {"cubic_cell_side_angstrom": 10.936, "positions_angstrom": {"In": [[4.305, 7.849, 8.411], [1.283, 1.993, 9.896], [1.908, 2.314, 6.695], [9.563, 8.764, 5.409], [8.592, 6.213, 2.784], [0.284, 4.657, 0.493], [7.304, 0.585, 10.303], [4.256, -0.0, 7.403], [4.175, 10.653, 0.034], [1.42, 10.185, 8.199], [7.342, 3.182, 5.216], [5.772, 7.966, 5.397], [10.24, 4.437, 5.399], [4.653, 4.871, 6.174], [9.467, 3.607, 8.578], [9.714, 9.753, 2.539], [8.401, 3.251, 0.748], [5.294, 5.418, 2.845], [8.455, 8.584, 10.236], [4.3, 2.999, 0.556], [7.366, 10.119, 7.411], [1.69, 10.278, 5.15], [3.114, 6.686, 0.695], [5.941, 2.771, 8.698]], "O": [[7.587, 9.833, 2.711], [5.199, 6.996, 0.509], [7.805, 8.146, 6.331], [2.74, 9.551, 6.762], [8.488, 4.762, 4.339], [6.378, 6.065, 6.035], [10.645, 10.512, 4.29], [9.984, 8.772, 0.712], [9.055, 2.762, 6.58], [8.64, 1.819, 3.941], [4.831, 9.74, 1.76], [3.857, 7.072, 2.693], [6.202, 3.617, 6.898], [6.097, 0.775, 8.033], [6.639, 4.503, 1.274], [0.431, 2.653, 5.101], [8.708, 10.634, 5.983], [0.496, 0.099, 9.86], [6.227, 7.004, 8.874], [3.717, 4.545, 1.795], [9.048, 7.58, 8.583], [2.305, 3.751, 10.451], [7.827, 2.532, 9.673], [4.776, 9.371, 4.395], [7.926, 5.072, 9.161], [5.509, 9.19, 7.188], [9.405, 4.898, 1.445], [2.746, 1.288, 0.651], [5.133, 4.249, 9.927], [5.286, 1.435, 10.47], [0.323, 0.011, 1.646], [0.692, 3.269, 8.154], [9.572, 5.511, 7.111], [6.247, 1.195, 4.823], [3.863, 6.962, 6.486], [2.633, 1.138, 8.399], [7.765, 7.131, 0.708], [8.021, 1.278, 1.264], [0.782, 3.215, 2.096], [0.812, 8.466, 9.291], [0.355, 5.607, 9.549], [3.138, 6.451, 9.517], [0.696, 5.584, 4.379], [2.426, 8.837, 1.016], [0.294, 8.107, 6.443], [1.397, 5.9, 7.162], [0.57, 0.478, 6.623], [1.42, 5.928, 1.647], [2.745, 2.652, 3.526], [10.298, 2.99, 10.495], [3.631, 9.657, 9.283], [6.656, 9.571, 10.877], [3.216, 5.309, 4.604], [1.886, 8.374, 4.213], [8.54, 10.352, 9.1], [3.316, 3.843, 7.412], [5.427, 3.818, 4.297], [6.601, 7.073, 3.211], [2.649, 10.919, 3.375], [3.514, 1.256, 5.784], [9.553, 7.9, 3.537], [5.3, 1.65, 2.339]], "Sn": [[0.775, 9.512, 0.152], [3.416, 8.983, 2.996], [7.697, 6.397, 7.541], [7.087, 0.823, 2.996], [10.888, 6.988, 8.141], [2.026, 4.587, 3.097], [9.917, 1.2, 5.462], [1.611, 1.395, 2.331], [2.033, 6.817, 5.472], [2.163, 4.835, 8.742], [6.334, 8.396, 1.6], [4.483, 1.926, 4.167], [6.468, 5.712, 10.506]]}}, "run_times": ["melt and quench on the learned potential PET-MAD-S 1.6, 6 runs (96 to 104 atoms): 5,874 to 13,411 s each on 4 vCPUs (Intel Xeon).", "r²SCAN response to a field in our DFT code, 4 runs (96 to 104 atoms): 30 to 37 s each on one H100."]}